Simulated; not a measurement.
{"formula": "TlCuSe2", "space_group": "I-42d", "property": "the band gap in the modified Becke–Johnson potential, a semilocal stand-in for a hybrid", "method": {"name": "the mBJ potential, starting from the crystal as relaxed in r²SCAN", "program": "VASP 6.6.1", "run_in": "mBJ", "in_general": "Tran and Blaha's potential (2009) is made for gaps. It is self-consistent on the ground state's structure and magnetic order, without spin–orbit coupling. In our tests against measured gaps, it erred by 0.2 eV without bias for 29 common s–p semiconductors, where r²SCAN was 0.55 too low. mBJ averaged 0.7 too low for wide-gap insulators, 0.4 for empty d shells and 1.3 for copper(I). Open d shells can be far off. VASP gives the potential and its levels, and our own scripts find the band edges.", "caveats": ["The authors of mBJ fitted its two parameters to the measured band gaps of 23 solids, and this crystal may have been among them."]}, "structure": {"cell": {"a": 5.891, "c": 11.845}, "sites": [["Tl", "4a", 0, 0, 0], ["Cu", "4b", 0, 0, 0.5], ["Se", "8d", 0.2961, 0.25, 0.125]], "relaxed_in": "r²SCAN", "starting_structure": "a measured one from the Crystallography Open Database"}, "values": {"band_gap_in_mBJ_in_eV": 0, "excess_of_the_least_direct_gap_over_the_band_gap_in_mBJ_in_eV": null}, "notes_on_the_results": {"notes": ["Band gap in mBJ, by VASP, on the structure that r²SCAN gave: none, or under 0.05 eV, as the valence and conduction bands touch or nearly do. The valence bands' top is at Γ, and the conduction bands' bottom at a point near k = (0, 0, 0.06). The bands cross or nearly do, for instance at Γ. It was run without spin, as the ground state has no moments, so a gap that needs moments, as a Mott insulator's does, would be missed. Here k is in the reciprocal axes of the conventional cell.", "The potential's strength c, which follows from the cell's mean of |∇ρ|/ρ, is 1.27. Becke and Johnson's own potential has c = 1.", "Band gap in r²SCAN itself, by our DFT code in the ground state: none, or under 0.05 eV, as the valence and conduction bands touch or nearly do. The valence bands' top is at Γ, and the conduction bands' bottom at a point near k = (0, 0, 0.06). The bands cross or nearly do, for instance at Γ."]}, "run_times": {"this_calculation": ["VASP, mBJ ground state and band-edge search (8 atoms, 147 k-points): 4.5 min on 16 vCPUs (AMD EPYC)."]}}